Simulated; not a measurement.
{"formula": "TlCeP2Se6", "space_group": "P2_1/c", "property": "effective masses", "method": {"name": "r²SCAN+rVV10 without spin–orbit coupling or phonons, as the bare bands' conductivity masses, averaged over each edge's carriers at 300 K", "program": "The DFT code and BoltzTraP2 26.3.1"}, "notes": ["A carrier's mass is the harmonic mean over directions.", "The distance to the next band is the least at one k-point, among the states within 0.1 eV of the edge.", "A density-of-states mass is that of one band with both spins which would hold as many carriers.", "Spin–orbit coupling on its heavy atoms can change the masses markedly.", "The moments are held in their order, which a real crystal may have lost at 300 K. Another order, even of nearly the same energy, can halve or double a heavy mass.", "Values are capped at 50 mₑ. A heavier mass is only rough, and the interpolation's noise can make it far too light.", "Coordinates of k are in the reciprocal axes of the conventional cell.", "The remaining notes are on the crystal's structure and ground state.", "r²SCAN leaves the 4f electron of trivalent Ce at the Fermi level, which can make an insulator a metal. A partly filled 4f shell has several states in r²SCAN, and a calculation can end in one that is up to 0.1 eV per atom above the lowest.", "r²SCAN+rVV10 can choose the wrong magnetic order, or give one to a crystal that really has none."], "caution": "Some of these results are doubtful; see the notes after them.", "structure": {"cell": {"a": 12.311, "b": 7.741, "c": 11.869, "beta": 109.85}, "sites": [["Tl", "4e", 0.1291, 0.0918, 0.3754], ["Ce", "4e", 0.3481, 0.605, 0.5944], ["P", "4e", 0.2056, 0.6184, 0.2662], ["P", "4e", 0.3213, 0.0982, 0.7541], ["Se", "4e", 0.1041, 0.5179, 0.3687], ["Se", "4e", 0.1237, 0.7109, 0.0826], ["Se", "4e", 0.2094, 0.209, 0.1377], ["Se", "4e", 0.3273, 0.6847, 0.8657], ["Se", "4e", 0.4078, 0.1936, 0.9372], ["Se", "4e", 0.4472, 0.5255, 0.1842]], "relaxed_in": "r²SCAN+rVV10", "starting_structure": "a calculated one from the Materials Project"}, "values": {"electron_mass_mₑ": "over 50", "electron_masses_by_direction_mₑ": {"at 2° from c": "over 50", "along b": "over 50", "at 2° from the normal to the bc plane": "over 50"}, "electron_density_of_states_mass_mₑ": 17, "effective_density_of_conduction_states_at_300_K_per_cm3": 1.8e+21, "conduction_bottom_at": "near k = (0, 0.37, 0)", "distance_to_the_next_conduction_band_of_its_spin_eV": 0.0, "distance_to_the_conduction_bottom_of_the_other_spin_eV": 0.6, "hole_mass_mₑ": "over 50", "hole_masses_by_direction_mₑ": {"along b": "over 50", "at 7° from c": "over 50", "at 7° from the normal to the bc plane": "over 50"}, "hole_density_of_states_mass_mₑ": 21, "effective_density_of_valence_states_at_300_K_per_cm3": 2.4e+21, "valence_top_at": "zone-boundary point k = (0.5, 0, 0)", "distance_to_the_next_valence_band_of_its_spin_eV": 0.0, "distance_to_the_valence_top_of_the_other_spin_eV": 0.41}, "ground_state": {"method": "r²SCAN+rVV10", "program": "dft", "energy_above_hull_meV_per_atom": 0, "magnetic_order": "ferromagnetic"}, "notes_on_the_results": {"notes": ["The conduction band comes within 0.02 eV of its bottom at the zone-boundary point k = (0.5, 0, 0) too.", "Electrons, whose edge lies at a point near k = (0, 0.37, 0): 56 mₑ at 2° from c, 120 along b and 520 at 2° from the normal to the bc plane, with a harmonic mean of 110. Their band comes within 0.02 eV of that edge at the zone-boundary point k = (0.5, 0, 0), where the gap counts as direct. Their density-of-states mass, that of one band with both spins which would hold as many carriers as all their valleys do, is 17.2 mₑ. At the edge's own wavevector, the next band of its spin lies 0.01 eV higher. Among the states within 0.1 eV of the edge, that vertical distance falls to zero. The other spin's edge lies about 0.60 eV higher.", "Holes, whose edge lies at the zone-boundary point k = (0.5, 0, 0): 350 mₑ along b, 820 at 7° from c and 1800 at 7° from the normal to the bc plane, with a harmonic mean of 650. Their density-of-states mass, that of one band with both spins which would hold as many carriers as all their valleys do, is 20.7 mₑ. At the edge's own wavevector, the next band of its spin lies 0.01 eV lower. Among the states within 0.1 eV of the edge, that vertical distance falls to zero. The other spin's edge lies about 0.41 eV lower.", "HSE06 puts the conduction bottom near k = (0, 0.16, 0), so the electrons' masses may differ from these.", "HSE06 puts the valence top in the other spin, so the holes' masses may differ from these.", "The gap of these bands, 0.98 eV, is well under HSE06's, 2.52, so their edges may be other states than the real ones, or have other shapes.", "The conduction band may be cerium's 4f, which r²SCAN misplaces.", "The interpolation failed our checks on a uniform k-mesh of 54 points, so these masses are from one of 144, with any finer points near the band edges.", "The remaining notes are on the crystal's structure and ground state.", "Beside the open 4f shell of trivalent Ce, the gap in r²SCAN+rVV10 usually opens at the 4f levels, and one of this size was typically a third of HSE06's in our tests."], "on_the_method": {"known_error": "We have no test on magnets or on bands as narrow as its electrons' and holes', whose masses depend strongly on the functional, and whose real carriers often hop as small polarons."}}, "run_times": {"this_property": ["r²SCAN+rVV10 single point with band energies, with its SCF unconverged, 30 runs (40 atoms, 36 k-points, spin-polarised): from 9.2 min (bands at 2 k-points) to 64 min (bands at 20 k-points) on 16 vCPUs, summing to 11 h.", "r²SCAN+rVV10 single point with band energies, 15 runs (40 atoms, 36 k-points, spin-polarised): from 9.6 min (bands at 32 k-points) to 47 min (bands at 160 k-points) on 32 vCPUs, summing to 6.2 h.", "BoltzTraP2, band interpolation and Boltzmann transport, 2 runs (40 atoms, 19 bands): 4 s (20 irreducible k-points) and 8 s (176 irreducible k-points) on 4 vCPUs.", "Together these used 381 vCPU-hours."]}}